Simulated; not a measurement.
{"formula": "Na2NpSbSe4", "space_group": "P2/m", "property": "altermagnetism and spin splitting", "method": {"name": "r²SCAN+rVV10", "program": "dft", "known_error": "Its classing of a given order agreed with a second analysis for all 137 antiferromagnets in our tests, so it is as sure as the calculated order and structure."}, "notes": ["The values leave out spin–orbit coupling.", "The remaining notes are on the crystal's structure and ground state.", "A partly filled 5f shell has several states in r²SCAN, and a calculation can end in one that is up to 0.1 eV per atom above the lowest, with another gap and another ranking of the magnetic orders.", "The moments on neptunium are the spins alone, without the orbital moment, which opposes the spin and is usually as large or larger. The real moments on neptunium, and their order, may be quite different, or they may vanish.", "r²SCAN puts the filled 5f levels of neptunium too high and the empty ones too low, so the real gap may be much wider than r²SCAN's.", "The ground state's two gaps alone don't show whether spin–orbit coupling has inverted the bands.", "With spin–orbit coupling a gap in r²SCAN+rVV10 is usually too narrow, unless the bands are inverted, so it needn't be nearer the real one than the gap without.", "r²SCAN+rVV10 can choose the wrong magnetic order, or give one to a crystal that really has none."], "values": {"is_altermagnet": false, "largest_spin_moment_within_a_sphere_μB": 3.73}, "structure": {"cell": {"a": 7.252, "b": 4.176, "c": 7.297, "beta": 109.31}, "sites": [["Na", "1a", 0, 0, 0], ["Na", "1e", 0.5, 0.5, 0], ["Np", "1f", 0, 0.5, 0.5], ["Sb", "1g", 0.5, 0, 0.5], ["Se", "2m", 0.2508, 0, 0.739], ["Se", "2n", 0.2585, 0.5, 0.2637]], "relaxed_in": "r²SCAN+rVV10", "starting_structure": "a calculated one from the Alexandria database"}, "ground_state": {"method": "r²SCAN+rVV10", "program": "dft", "energy_above_hull_meV_per_atom": 19, "magnetic_order": "antiferromagnetic"}, "notes_on_the_results": {"notes": ["In the calculated order, spins are parallel out to 4.18 Å, and opposed in all of the Np–Np pairs at 7.25 Å and in all at 7.30 Å. The real crystal's pattern can be another.", "It isn't an altermagnet, since a translation takes one spin's atoms to the other's, which makes the two spins' bands the same at every k-point. None of the orders that were searched is one."]}}